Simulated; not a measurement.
{"material": "amorphous Al₂Hf₂O₇ on GaAs", "family": "amorphous insulators on silicon, germanium and other cubic channels", "design": {"channel": "GaAs", "host": "Hf", "guest": "Al", "share": 0.5, "nitrogen": 0}, "what": "one cell of amorphous Al₂Hf₂O₇", "formula": "Al20Hf20O70", "method": "Quenched from the melt with the learned potential PET-MAD, which also gave the vibrations, and relaxed with its cell in r²SCAN (our DFT code). The gap with vibrations is from one snapshot, so its difference from the gap at rest is noisy. A gap is at Γ. It passes over one filled level for every 20 anions, and up to as many empty ones that are spread over fewer than ten atoms. The optical permittivity is from r²SCAN in VASP.", "check_against_measurements": {"summary": "This method failed its check, against internal photoemission from one group on 12 channels and photoemission from seven groups on silicon. Between channels, a change in the insulator's conduction edge over the channel's valence edge was 0.68 eV off (root mean square), where 0.5 was allowed and predicting no change gives 0.70. A change of insulator was 0.69 eV off for electrons, against 0.64, and 0.87 for holes, against 0.92. Without silica, both were about twice as far off as predicting no change. Against internal photoemission, the conduction edges of insulators other than silica lay 0.5 eV too low on silicon, on average, and 0.5 eV too high on germanium. Barriers for holes were 0.7 eV too high on average, and Al₂O₃'s and HfO₂'s on silicon 0.9 to 2.3 eV too high. Nine of the alloy channels weren't compared, SiGe among them. The channel's gap, which the barrier for electrons subtracts, is unchecked, as are the density, the permittivity and the bonds.", "properties": {}}, "caveats": ["By our own rule, a cell is partly crystallised if its cations' strongest Bragg peak is over half a perfect crystal's. Glassy ones have 0.15 to 0.4 of it, and some lie between.", "The hybrid's gaps of these glasses can miss those of real films by about 2 eV either way. Silica's is 9.9 eV against a measured 8.9 (Afanas'ev and Stesmans, 2000)."], "quench_ps": 14.1, "partly_crystallised": false, "density_g_cm3": 6.519, "optical_permittivity_zz": 3.505, "gap_ev": {"r2scan": 4.576, "hse06": 5.682, "dielectric_dependent_pbe0": 6.777, "dielectric_dependent_pbe0_with_vibrations": 6.421}, "cations": {"Al": {"anions_around": 4.6, "median_bond_angstrom": 1.815}, "Hf": {"anions_around": 6.35, "median_bond_angstrom": 2.115}}, "largest_force_left_ev_angstrom": 0.037, "structure_from_learned_potential": {"lattice_angstrom": [[11.036, 0.0, 0.0], [0.0, 11.036, 0.0], [0.0, 0.0, 11.036]], "sites_fractional": [["O", 0.7897, 0.9467, 0.4984], ["Al", 0.3722, 0.7239, 0.5719], ["O", 0.2837, 0.335, 0.6188], ["O", 0.3366, 0.0186, 0.5302], ["Al", 0.2966, 0.623, 0.3281], ["O", 0.9451, 0.7298, 0.4092], ["Al", 0.583, 0.5621, 0.7126], ["O", 0.4333, 0.1219, 0.056], ["O", 0.0839, 0.3638, 0.706], ["Hf", 0.9941, 0.028, 0.1687], ["O", 0.9115, 0.0365, 0.7267], ["Hf", 0.6039, 0.2804, 0.703], ["O", 0.1834, 0.1286, 0.6639], ["Hf", 0.0822, 0.4741, 0.867], ["O", 0.6727, 0.5755, 0.8419], ["O", 0.9952, 0.4626, 0.0376], ["O", 0.8074, 0.8471, 0.8854], ["Hf", 0.6558, 0.6734, 0.2526], ["Al", 0.1458, 0.2095, 0.0468], ["O", 0.6423, 0.5259, 0.136], ["O", 0.1946, 0.1858, 0.3542], ["Al", 0.4669, 0.8825, 0.3595], ["Al", 0.6426, 0.6008, 0.9941], ["O", 0.2747, 0.8251, 0.0951], ["Hf", 0.4953, 0.4377, 0.2058], ["O", 0.7088, 0.1944, 0.3859], ["O", 0.7717, 0.0671, 0.9598], ["O", 0.0441, 0.6704, 0.8848], ["Al", 0.4082, 0.3718, 0.8994], ["Hf", 0.524, 0.0131, 0.5763], ["O", 0.126, 0.2824, 0.9061], ["O", 0.5321, 0.2435, 0.2188], ["Hf", 0.1329, 0.8335, 0.9605], ["O", 0.5908, 0.4076, 0.3654], ["O", 0.6141, 0.7487, 0.0745], ["Hf", 0.6271, 0.2075, 0.0495], ["O", 0.4406, 0.6431, 0.6976], ["Hf", 0.4257, 0.0728, 0.8875], ["O", 0.7643, 0.3105, 0.0771], ["Hf", 0.7262, 0.0139, 0.3166], ["O", 0.0108, 0.5247, 0.551], ["Al", 0.687, 0.483, 0.4637], ["Hf", 0.2903, 0.1876, 0.5064], ["O", 0.089, 0.8973, 0.2693], ["O", 0.6268, 0.4537, 0.6033], ["O", 0.4956, 0.2095, 0.55], ["O", 0.775, 0.3056, 0.7271], ["Hf", 0.3518, 0.1501, 0.2098], ["Hf", 0.1901, 0.4805, 0.5712], ["O", 0.4917, 0.6214, 0.2818], ["O", 0.3188, 0.483, 0.2494], ["O", 0.5308, 0.9248, 0.9531], ["O", 0.6495, 0.0517, 0.1539], ["Al", 0.345, 0.6086, 0.8277], ["O", 0.8363, 0.91, 0.1818], ["O", 0.1846, 0.0685, 0.1264], ["O", 0.1858, 0.5888, 0.7239], ["O", 0.4703, 0.6183, 0.9511], ["O", 0.3135, 0.595, 0.4891], ["O", 0.0037, 0.9692, 0.9866], ["O", 0.1293, 0.6315, 0.3061], ["O", 0.37, 0.9828, 0.2695], ["O", 0.3288, 0.7814, 0.3305], ["Al", 0.913, 0.3384, 0.116], ["O", 0.9056, 0.207, 0.5371], ["O", 0.2964, 0.7516, 0.8811], ["Al", 0.5538, 0.2465, 0.3868], ["Hf", 0.8327, 0.6711, 0.8109], ["Al", 0.0187, 0.747, 0.2645], ["O", 0.5738, 0.1938, 0.8662], ["O", 0.9181, 0.5019, 0.7823], ["O", 0.1396, 0.4155, 0.4029], ["O", 0.7201, 0.634, 0.4221], ["O", 0.3433, 0.2352, 0.8367], ["O", 0.0388, 0.742, 0.0998], ["Al", 0.8261, 0.0792, 0.6064], ["Hf", 0.9831, 0.5199, 0.3684], ["Al", 0.0993, 0.7297, 0.7103], ["Hf", 0.4302, 0.7857, 0.0069], ["O", 0.4828, 0.8299, 0.5157], ["O", 0.2607, 0.9931, 0.8888], ["O", 0.2799, 0.4741, 0.8926], ["O", 0.432, 0.9739, 0.7301], ["O", 0.9313, 0.3596, 0.2755], ["O", 0.9955, 0.2031, 0.0969], ["O", 0.7139, 0.6866, 0.6602], ["O", 0.233, 0.794, 0.6179], ["O", 0.4932, 0.365, 0.0331], ["Al", 0.2008, 0.2568, 0.7592], ["Al", 0.246, 0.8879, 0.239], ["Al", 0.8862, 0.9916, 0.8706], ["Hf", 0.244, 0.961, 0.7037], ["O", 0.6163, 0.8453, 0.2971], ["O", 0.6692, 0.0973, 0.6484], ["O", 0.8947, 0.1062, 0.3015], ["O", 0.832, 0.4142, 0.4661], ["O", 0.1, 0.8728, 0.782], ["O", 0.8962, 0.6138, 0.2265], ["Al", 0.943, 0.6154, 0.0714], ["Al", 0.862, 0.2497, 0.3832], ["O", 0.3829, 0.2806, 0.3619], ["O", 0.5506, 0.0318, 0.3965], ["Al", 0.2345, 0.3473, 0.2957], ["Hf", 0.9092, 0.376, 0.6381], ["Hf", 0.7103, 0.9157, 0.0374], ["Hf", 0.8214, 0.7655, 0.5308], ["O", 0.2435, 0.2929, 0.1432], ["O", 0.9436, 0.7377, 0.6639], ["O", 0.5022, 0.4203, 0.7805], ["O", 0.8091, 0.6363, 0.9956]]}, "structure_after_r2scan": {"lattice_angstrom": [[10.633, -0.107, -0.036], [-0.107, 11.096, 0.161], [-0.036, 0.161, 11.294]], "sites_fractional": [["O", 0.7933, 0.947, 0.5016], ["Al", 0.3739, 0.7247, 0.5767], ["O", 0.2823, 0.3332, 0.6177], ["O", 0.3259, 0.0195, 0.5327], ["Al", 0.3098, 0.6178, 0.3291], ["O", 0.9401, 0.7319, 0.402], ["Al", 0.5902, 0.5589, 0.7106], ["O", 0.4367, 0.1205, 0.0542], ["O", 0.0779, 0.3664, 0.7042], ["Hf", 0.9968, 0.0303, 0.167], ["O", 0.9166, 0.0397, 0.728], ["Hf", 0.6058, 0.2749, 0.7035], ["O", 0.1764, 0.1292, 0.6694], ["Hf", 0.0759, 0.474, 0.8634], ["O", 0.6693, 0.5797, 0.8447], ["O", 0.9979, 0.4655, 0.0382], ["O", 0.8041, 0.852, 0.8854], ["Hf", 0.6603, 0.6736, 0.2531], ["Al", 0.1437, 0.2169, 0.0431], ["O", 0.6441, 0.5284, 0.1395], ["O", 0.1662, 0.1931, 0.3649], ["Al", 0.4682, 0.8851, 0.3635], ["Al", 0.6423, 0.5995, 0.996], ["O", 0.2791, 0.828, 0.0951], ["Hf", 0.4941, 0.4324, 0.2014], ["O", 0.7134, 0.1932, 0.3798], ["O", 0.7737, 0.0713, 0.9608], ["O", 0.0407, 0.6705, 0.881], ["Al", 0.4116, 0.3698, 0.8952], ["Hf", 0.5217, 0.0159, 0.5754], ["O", 0.1176, 0.2846, 0.9026], ["O", 0.5342, 0.2435, 0.2154], ["Hf", 0.1309, 0.8365, 0.9586], ["O", 0.5811, 0.4021, 0.3676], ["O", 0.6169, 0.7499, 0.0786], ["Hf", 0.6306, 0.2062, 0.0479], ["O", 0.443, 0.6413, 0.7001], ["Hf", 0.4251, 0.0725, 0.889], ["O", 0.7631, 0.3189, 0.0798], ["Hf", 0.7296, 0.0145, 0.3178], ["O", 0.0092, 0.5331, 0.5476], ["Al", 0.6836, 0.4767, 0.4604], ["Hf", 0.2768, 0.1878, 0.5074], ["O", 0.0912, 0.8959, 0.2632], ["O", 0.649, 0.4502, 0.6081], ["O", 0.4948, 0.2084, 0.5483], ["O", 0.7825, 0.2939, 0.7349], ["Hf", 0.3514, 0.1483, 0.2029], ["Hf", 0.1917, 0.483, 0.5743], ["O", 0.4873, 0.6169, 0.2756], ["O", 0.3164, 0.4738, 0.2586], ["O", 0.5318, 0.9265, 0.9559], ["O", 0.6555, 0.0509, 0.1547], ["Al", 0.346, 0.6098, 0.8294], ["O", 0.841, 0.9056, 0.1845], ["O", 0.1861, 0.0753, 0.1181], ["O", 0.1852, 0.5884, 0.7255], ["O", 0.4697, 0.6161, 0.9566], ["O", 0.3193, 0.5991, 0.4913], ["O", 0.0033, 0.9711, 0.9868], ["O", 0.1325, 0.635, 0.3018], ["O", 0.3644, 0.985, 0.2744], ["O", 0.3367, 0.7782, 0.3314], ["Al", 0.9166, 0.3422, 0.12], ["O", 0.9086, 0.2103, 0.5368], ["O", 0.2967, 0.7502, 0.8825], ["Al", 0.552, 0.2381, 0.3838], ["Hf", 0.8325, 0.6769, 0.8109], ["Al", 0.0132, 0.7489, 0.2587], ["O", 0.5763, 0.1951, 0.8664], ["O", 0.9111, 0.5058, 0.7758], ["O", 0.1432, 0.4202, 0.4111], ["O", 0.7136, 0.6291, 0.4231], ["O", 0.339, 0.2346, 0.8389], ["O", 0.0396, 0.7414, 0.0973], ["Al", 0.8328, 0.0781, 0.6053], ["Hf", 0.9852, 0.5233, 0.3689], ["Al", 0.101, 0.7292, 0.7151], ["Hf", 0.4319, 0.7828, 0.0077], ["O", 0.484, 0.8348, 0.5194], ["O", 0.2568, 0.9893, 0.8885], ["O", 0.2809, 0.4712, 0.8885], ["O", 0.4331, 0.9842, 0.7315], ["O", 0.9441, 0.3606, 0.2741], ["O", 0.9906, 0.2054, 0.096], ["O", 0.71, 0.6836, 0.6581], ["O", 0.2349, 0.7952, 0.6248], ["O", 0.4942, 0.3642, 0.0295], ["Al", 0.1944, 0.2576, 0.7578], ["Al", 0.2507, 0.877, 0.2388], ["Al", 0.8861, 0.9973, 0.8694], ["Hf", 0.2394, 0.9634, 0.7044], ["O", 0.6189, 0.8432, 0.3035], ["O", 0.6723, 0.0968, 0.6474], ["O", 0.9029, 0.1048, 0.3024], ["O", 0.8334, 0.4104, 0.456], ["O", 0.0946, 0.8706, 0.7834], ["O", 0.8892, 0.6147, 0.2242], ["Al", 0.9438, 0.6135, 0.0726], ["Al", 0.8734, 0.2481, 0.3823], ["O", 0.3779, 0.2588, 0.3583], ["O", 0.5504, 0.0344, 0.397], ["Al", 0.2222, 0.3399, 0.2998], ["Hf", 0.8998, 0.3822, 0.6343], ["Hf", 0.7144, 0.9169, 0.0397], ["Hf", 0.8202, 0.7638, 0.5284], ["O", 0.2395, 0.2943, 0.1474], ["O", 0.9443, 0.7405, 0.6595], ["O", 0.507, 0.4168, 0.7753], ["O", 0.8102, 0.6379, 0.9925]]}, "run_times": ["r²SCAN and HSE06 on the channel's crystal in our DFT code (8 atoms): 46 s on 16 vCPUs (Intel Xeon).", "melt, quench and vibrations of the glass with PET-MAD, 6 runs (110 atoms): 1,183 to 3,055 s each on 4 vCPUs (AMD EPYC, Intel Xeon).", "r²SCAN relaxation of the glass in our DFT code, 6 runs (110 atoms): 103 to 421 s each on 16 vCPUs (AMD EPYC, Intel Xeon).", "levels of the glass in our DFT code, once with HSE06 and twice with dielectric-dependent PBE0, 6 runs (110 atoms): 289 to 497 s each on 16 vCPUs (AMD EPYC).", "melt and quench of the insulator on the channel with PET-MAD, 10 runs (243 atoms): 482 to 1,352 s each on 16 vCPUs (AMD EPYC, Intel Xeon).", "r²SCAN relaxation of the stack in our DFT code, 10 runs (243 atoms): 328 to 723 s each on 16 vCPUs (AMD EPYC, Intel Xeon)."]}